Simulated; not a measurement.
{"formula": "MgNiPdF6", "space_group": "P4_2nm", "property": "lattice thermal conductivity", "of": {"temperature_K": 600}, "method": {"name": "the phonons' Boltzmann equation with three-phonon, four-phonon and isotope scattering but none by spins, and wave-like tunnelling between branches, on forces from r²SCAN+U", "program": "The DFT code, phono3py 4.13 and FourPhonon 1.3, with our own scripts for the force constants", "known_error": "In our tests near 300 K, some in PBEsol, crystals that were too anharmonic for this method or had imaginary modes came out at 0.3 to 4 times the measured value."}, "notes": ["Ni and Pd are ordered here on sites with like surroundings, over which a real sample may mix them at random. The conductivity is the ordered model's. Scattering by disorder is left out, so the disordered alloy's may be several times lower, above all where it mixes unlike masses.", "The forces are those of the antiferromagnetic state that was calculated, at 0 K. Heat that the spins carry is left out, and so is their scattering of phonons. That scattering would lower the lattice's part, above all where the spins are disordered. In our test at 300 K, MnF₂, MnO and MnTe, and NiO and Fe₂O₃ with a U, came out at 0.7 to 1.4 times their measured conductivities, but Cr₂O₃ at 3.4 times.", "An element's sites are numbered in the order in which the structure lists them.", "Wavevectors q are in the reciprocal axes of the conventional cell.", "The remaining notes are on the crystal's structure and ground state.", "r²SCAN+U can choose the wrong magnetic order, or give one to a crystal that really has none."], "caution": "Some of these results are doubtful; see the notes after them.", "values": {"conductivity_W_per_m_K": null}, "structure": {"cell": {"a": 4.777, "c": 9.474}, "sites": [["Mg", "2a", 0, 0, 0], ["Ni", "2a", 0, 0, 0.3347], ["Pd", "2a", 0, 0, 0.6672], ["F", "4c", 0.1824, 0.1824, 0.1665], ["F", "4c", 0.2031, 0.2031, 0.8461], ["F", "4c", 0.2052, 0.2052, 0.4895]], "relaxed_in": "r²SCAN+U (U = 2.4 eV on Ni)", "starting_structure": "a calculated one from the Alexandria database"}, "ground_state": {"method": "r²SCAN+U", "program": "dft", "energy_above_hull_meV_per_atom": 20, "magnetic_order": "antiferromagnetic"}, "notes_on_the_results": {"notes": ["The conductivity isn't settled, since in displacements as large as thermal motion's at 600 K the cubic forces are 30.9% of the harmonic ones, and we trust force constants of the lattice at rest only up to 30%. Its phonons' widths are on average 4.1% of their frequencies. The fitted force constants give no imaginary phonon.", "The solution itself came to 3.83 W/(m K), as a mean over directions. That and the figures below may be far off, and count as no values. In our tests, crystals that were too anharmonic mostly came out at 0.4 to 0.9 times their measured conductivities, but CuI at 4 times. The force constants were fitted to the forces in 78 randomly displaced supercells, with Born charges found by perturbation theory with PBEsol+U, on the crystal as relaxed in that, with a U of 6.2 eV on Ni and 3.5 eV on Pd.", "By direction, the solution came to 3.61 W/(m K) in the plane of a and b, and 4.26 along c.", "The heat capacity is 3.30 MJ/(m³ K). In displacements as large as classical thermal motion's, the cubic forces are 31% of the harmonic ones. The strongest bonds set that figure, which says little of a loosely held atom. Over all the modes, most of which carry little heat, the phonons' widths are on average 4.1% of their frequencies. Four-phonon collisions make 16% of the scattering of those that carry the heat.", "Half of the heat is carried by phonons below 70 cm⁻¹, and nine tenths below 175, in a spectrum that reaches 544. Half is carried by free paths of over 13 nm, in modes that hold 1.3% of the heat capacity. Half is carried by phonons that are faster than 2.6 km/s, and half by those that live longer than 4.3 ps. These medians follow whichever modes still carry the heat, so more scattering can raise them.", "By frequency, in steps of 25 cm⁻¹ from zero, the shares of the heat are 7, 28, 19, 21, 9, 4, 3, 3, 2 and 1%, with 4% above 250. By branch, counted from the lowest at each wavevector, the first 6 carry 31, 20, 13, 6, 3 and 6%, and the other 48 together 21%.", "These are the 8 modes with the largest shares of the heat on this mesh of 405 wavevectors, each with its number of equivalent wavevectors, its frequency, speed and lifetime, and their joint share: branch 1 at q = (1/9, 0, 1/5), ×8, 30 cm⁻¹, 2.8 km/s, 22 ps, 3.4%; branch 3 at q = (0, 0, 1/5), ×2, 45 cm⁻¹, 6.3 km/s, 15 ps, 3.0%; branch 3 at q = (1/9, 0, 1/5), ×8, 59 cm⁻¹, 5.4 km/s, 5.6 ps, 3.0%; branch 1 at q = (1/9, 0, 0), ×4, 20 cm⁻¹, 2.6 km/s, 37 ps, 3.0%; branch 2 at q = (1/9, 1/9, 1/5), ×8, 44 cm⁻¹, 3.5 km/s, 11 ps, 2.4%; branch 1 at q = (2/9, 1/9, 1/5), ×16, 45 cm⁻¹, 3.2 km/s, 7.7 ps, 2.3%; branch 3 at q = (1/9, 0, 0), ×4, 40 cm⁻¹, 4.9 km/s, 7.1 ps, 2.0%; branch 1 at q = (2/9, 1/9, 0), ×8, 45 cm⁻¹, 4.8 km/s, 5.8 ps, 1.9%. The modes nearest Γ also stand for the longer waves that the mesh misses, so their shares, and those of the lowest frequencies, depend on the mesh. The four-phonon rates are sampled at random, so the lifetime and share of a mode that is scattered mostly that way can be far off.", "It would be 18% higher without four-phonon scattering, 1% higher with one isotope of each element, and 1% lower by relaxation times, which treat every collision as resisting the flow. Tunnelling between modes gives 17% of it, or 0.64 W/(m K), which is left out of the shares of the heat above. Our own correction for the longest sound waves, which phono3py's mesh samples poorly, gives 9% of the conductivity. In grains of 100 nm, whose walls scatter every phonon, it is 3.25 W/(m K), or 85% as much. That includes 0.64 W/(m K) of tunnelling, which was calculated again with the walls' scattering added to the modes' widths. Of the heat in those grains, tunnelling aside, half is carried below 79 cm⁻¹ and nine tenths below 190, and the lowest three branches carry 58%. With tunnelling, the conductivity within such a grain is 3.12 W/(m K) along a, 3.12 along b and 3.50 along c. Tunnelling isn't calculated again for the mean values without four-phonon scattering and with one isotope of each element, but is held at 0.64 W/(m K).", "By the fitted force constants, the lowest optical mode at Γ is 52 cm⁻¹, moving the atoms mostly perpendicular to c, with 100% of its kinetic energy on F (34% on F3 and 33% on F1); and the lowest mode of the waves that double the cell, at Z, is 44 cm⁻¹, moving the atoms mostly perpendicular to c, with 38% of its kinetic energy on F (14% on F2 and 14% on F3), 36% on Pd and 19% on Ni. A mode can be low because its atoms are heavy, so these shares needn't show which atom is held most loosely.", "At 600 K its phonons are strongly damped. Heat then also shifts their frequencies, which is left out, and can change the value by a third or more.", "A separate calculation of its harmonic spectrum, by frozen waves, found no imaginary mode at its own wavevectors.", "The remaining notes are on the crystal's structure and ground state.", "The crystal has moments on Pd, which has no U, and in our tests on such compounds the gap in r²SCAN+U was typically a third of HSE06's."]}, "run_times": {"this_property": ["Drawing of randomly displaced supercells: 2 s on 4 vCPUs (AMD EPYC).", "r²SCAN+U single point, 82 runs (spin-polarised): from 16 s (54 atoms, 2×2×2 k-mesh) to 1.7 min (90 atoms, 2×2×2 k-mesh) on 16 vCPUs, summing to 58 min.", "PBEsol+U single point, 2 runs (18 atoms, spin-polarised): 32 s (75 k-points) and 72 s (192 k-points) on 4 vCPUs (Intel Xeon).", "PBEsol+U relaxation (18 atoms, 75 k-points, spin-polarised, 5 steps): 15 s on 16 vCPUs (Intel Xeon).", "PBEsol+U single point with band energies, 6 runs (18 atoms, 192 k-points, spin-polarised): from 18 s to 32 s (both of those: bands at 17 k-points) on 16 vCPUs, summing to 2.5 min.", "PBEsol+U DFPT permittivity and Born charges with their ground state (18 atoms, 64 k-points, further k-points of its own for the field's response, spin-polarised): 51 s on 16 vCPUs (Intel Xeon).", "phono3py and FourPhonon, phonon Boltzmann transport with three-phonon scattering and randomly sampled four-phonon processes, after a fit of force constants to given forces (18 atoms, 405 three-phonon q-points): 2.7 min on 16 vCPUs (Intel Xeon).", "Together these used 17 vCPU-hours."]}}